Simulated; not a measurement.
{"series": "Ti(CH3C(CH2)CH3)(N(CH3)2)2Cl* → Ti(N(CH3)2)2Cl* + CH3C(CH2)CH3*, on the clean faces of conductors", "what_changes": "the face", "about": "These values are gathered from the members' own records, and the series may have further members that aren't given here. A pair of members is compared in the methods that have both. The methods disagree on it if two put it in opposite orders, each by more than any stated margin, and it's otherwise too close to tell if one is within that margin. Signs are counted likewise. A percentage is null where the mean size is within the margin. Agreement between methods doesn't show that they're right.", "quantities": [{"quantity": "the reaction's energy, in eV", "methods_and_checks": ["Plane-wave PAW DFT. rev-vdW-DF2 made the structures and vibrations, from starts that learned potentials proposed, and r²SCAN+rVV10, optB88-vdW and RPBE are single points on those structures. optB88-vdW is close kin to rev-vdW-DF2, so their agreement shows little, and RPBE has no dispersion, so it binds large fragments too weakly. A star marks what is adsorbed. Each fragment is alone in its cell on a clean face, where a film that grows is crowded and rough. Energies are electronic, with no zero-point energy unless they say so. Against 9 binding energies of H, O and small molecules on Ru, Rh and Ir, derived from measurements, the mean absolute error was 0.33 eV (29% of the mean size) in rev-vdW-DF2, 0.49 (43%) in r²SCAN+rVV10, 0.33 (29%) in optB88-vdW and 0.29 (25%) in RPBE. In rev-vdW-DF2, all of them were too strong. RPBE's error is mostly that of NH₃ and two alkanes, which it binds too weakly or not at all. In rev-vdW-DF2, 7 differences between them of over 0.2 eV (0.61 on average) were 25% off, and 100% had the right sign. So rev-vdW-DF2 missed our pass mark (0.2 eV and 25%, with differences under 50% off and 85% right in sign). Trends between faces are barely tested. No measured case had a halogen, a precursor or a large ligand, or was on Mo or a compound. In all 26 whole reactions that were checked against tabulated enthalpies (of metal halides, carbonyls and RuO₄), all four methods put the way from the gaseous precursor to the film too far uphill, by a mean 1.6 to 1.9 eV a molecule (47% to 57% of the mean size). Their spread doesn't show this error, and how it's shared among the steps is unknown."], "members": [{"member": "Al₃Ti(110)", "rev-vdW-DF2": -0.38, "r²SCAN+rVV10": -0.38, "optB88-vdW": -0.41, "RPBE": -1.07}, {"member": "γ-TiAl(110)", "rev-vdW-DF2": -0.49, "r²SCAN+rVV10": -0.54, "optB88-vdW": -0.52, "RPBE": -1.2}], "agreement": {"margin": 0.05, "all methods but RPBE": {"on_each_member's_sign": {"agree": 2, "disagree": 0}, "on_each_pair's_order": {"agree": 1, "disagree": 0}}, "all methods": {"on_each_member's_sign": {"agree": 2, "disagree": 0}, "on_each_pair's_order": {"agree": 1, "disagree": 0}}, "r²SCAN+rVV10 against rev-vdW-DF2": {"on_each_member's_sign": {"agree": 2, "disagree": 0}, "on_each_pair's_order": {"agree": 1, "disagree": 0}, "mean_difference": -0.025, "mean_absolute_difference_as_percent_of_the_mean_size": 5.7, "mean_absolute_difference_in_changes_between_members_as_percent_of_their_mean_size": 45.5}, "optB88-vdW against rev-vdW-DF2": {"on_each_member's_sign": {"agree": 2, "disagree": 0}, "on_each_pair's_order": {"agree": 1, "disagree": 0}, "mean_difference": -0.03, "mean_absolute_difference_as_percent_of_the_mean_size": 6.9, "mean_absolute_difference_in_changes_between_members_as_percent_of_their_mean_size": 0.0}, "RPBE against rev-vdW-DF2": {"on_each_member's_sign": {"agree": 2, "disagree": 0}, "on_each_pair's_order": {"agree": 1, "disagree": 0}, "mean_difference": -0.7, "mean_absolute_difference_as_percent_of_the_mean_size": 160.9, "mean_absolute_difference_in_changes_between_members_as_percent_of_their_mean_size": 18.2}}}, {"quantity": "the barrier, as the rise from the reactants to the highest of them, the top and the products, in eV", "methods_and_checks": ["Plane-wave PAW DFT. rev-vdW-DF2 made the structures and vibrations, from starts that learned potentials proposed, and r²SCAN+rVV10, optB88-vdW and RPBE are single points on those structures. optB88-vdW is close kin to rev-vdW-DF2, so their agreement shows little, and RPBE has no dispersion, so it binds large fragments too weakly. A star marks what is adsorbed. Each fragment is alone in its cell on a clean face, where a film that grows is crowded and rough. Energies are electronic, with no zero-point energy unless they say so. Against 15 barriers of small molecules on Ru, Rh, Ir and NiAl, derived from measurements (three are those of functionals that match molecular beams, one of them RPBE), the mean absolute error was 0.41 eV (46% of the mean size) in rev-vdW-DF2, 0.50 (55%) in r²SCAN+rVV10, 0.35 (39%) in optB88-vdW and 0.16 (18%) in RPBE. On average rev-vdW-DF2 put the 7 from the gas 0.56 eV (77%) too low, the 5 splittings on the surface 0.29 eV (31%) too low and the 3 recombinations 0.28 eV (22%) too high. In rev-vdW-DF2, 29 differences between them of over 0.2 eV (0.87 on average) were 58% off, and 86% had the right sign. So rev-vdW-DF2 missed our pass mark (0.2 eV and 25%, with differences under 50% off and 85% right in sign). RPBE met it. Trends between faces are barely tested. No measured case had a halogen, a precursor or a large ligand, or was on Mo or a silicide. In all 26 whole reactions that were checked against tabulated enthalpies (of metal halides, carbonyls and RuO₄), all four methods put the way from the gaseous precursor to the film too far uphill, by a mean 1.6 to 1.9 eV a molecule (47% to 57% of the mean size). Their spread doesn't show this error, and how it's shared among the steps is unknown."], "members": [{"member": "Al₃Ti(110)", "note": "The top has a moment in r²SCAN+rVV10 that differs from rev-vdW-DF2's by over 2 μB, so that energy may include the slab's own magnetism.", "rev-vdW-DF2": 0.53, "r²SCAN+rVV10": 0.46, "optB88-vdW": 0.52, "RPBE": 0.28}, {"member": "γ-TiAl(110)", "note": "The top had the program's warning on its electronic state: unconfirmed nonmagnetic state.", "rev-vdW-DF2": 0.56, "r²SCAN+rVV10": 0.65, "optB88-vdW": 0.55, "RPBE": 0.34}], "agreement": {"margin": 0.05, "all methods but RPBE": {"on_each_member's_sign": {"agree": 2, "disagree": 0}, "on_each_pair's_order": {"agree": 0, "disagree": 0, "too_close_to_tell": 1}}, "all methods": {"on_each_member's_sign": {"agree": 2, "disagree": 0}, "on_each_pair's_order": {"agree": 0, "disagree": 0, "too_close_to_tell": 1}}, "r²SCAN+rVV10 against rev-vdW-DF2": {"on_each_member's_sign": {"agree": 2, "disagree": 0}, "on_each_pair's_order": {"agree": 0, "disagree": 0, "too_close_to_tell": 1}, "mean_difference": 0.01, "mean_absolute_difference_as_percent_of_the_mean_size": 14.7, "mean_absolute_difference_in_changes_between_members_as_percent_of_their_mean_size": null}, "optB88-vdW against rev-vdW-DF2": {"on_each_member's_sign": {"agree": 2, "disagree": 0}, "on_each_pair's_order": {"agree": 0, "disagree": 0, "too_close_to_tell": 1}, "mean_difference": -0.01, "mean_absolute_difference_as_percent_of_the_mean_size": 1.8, "mean_absolute_difference_in_changes_between_members_as_percent_of_their_mean_size": null}, "RPBE against rev-vdW-DF2": {"on_each_member's_sign": {"agree": 2, "disagree": 0}, "on_each_pair's_order": {"agree": 0, "disagree": 0, "too_close_to_tell": 1}, "mean_difference": -0.235, "mean_absolute_difference_as_percent_of_the_mean_size": 43.1, "mean_absolute_difference_in_changes_between_members_as_percent_of_their_mean_size": null}}}]}